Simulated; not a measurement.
{"material": "GaN with Mg on 8.33% of the cation sites and Zr on 8.33% of the cation sites, as a (0001) film at +2% biaxial strain", "wanted": "its permittivity, stiffness and piezoelectric constants", "series": ["GaN with 4 Mg on cation sites and 4 X on cation sites, in a cell of 48 formula units, as a film at +2% strain: the element X changes", "GaN with 4 Mg on cation sites and 4 Zr on cation sites, in a cell of 48 formula units, as a film: the strain changes", "GaN with 4 X on cation sites and 4 Zr on cation sites, in a cell of 48 formula units, as a film at +2% strain: the element X changes", "GaN with n Mg on cation sites and n Zr on cation sites, in a cell of 48 formula units, as a film at +2% strain: the number n changes"], "method": "Plane-wave PAW DFT in our DFT code, at 0 K, in a neutral periodic cell of 48 formula units, Ga40Mg4Zr4N48, with a smooth cutoff centred at 570 eV (510 in HSE06). Structures were searched with the learned potential PET-MAD, and relaxed on the forces of r²SCAN+rVV10. The cations are in one fixed quasi-random arrangement. The film is a bulk cell with no surfaces, whose plane is held at this strain from the same composition's stress-free wurtzite phase (positive is tensile). Its height is free. Values in r²SCAN, PBEsol and LDA are each relaxed again in that functional, on its own lattice. Gaps are between the last filled and the first empty level on four k-points that include Γ, after a search for lower electronic states, and HSE06's are on the r²SCAN+rVV10 structures. Optical permittivities and Born charges are by perturbation theory, on k-points that our DFT code refines. The ions' harmonic response, the stiffness and the Berry phases are by finite differences on a shifted 2×2×2 k-mesh.", "definitions": "Permittivities are relative and at fixed strain, stiffnesses are at fixed field, and piezoelectric constants are the proper ones. All are those of one domain, with no part from moving walls, hopping defects or a change of phase. Axis 3 is c, from a cation to the anion that it bonds along c, and the tensors are averaged about it. d33f = e33/C33 and e31f = e31 − e33·C13/C33 are a clamped film's, kt² = e33²/(e33² + ε₀·ε33·C33), and the sound speed is the longitudinal one at open circuit. Stiffnesses are the slopes of the stress in the strained state, and C13 is that of σ3. The effective polar frequency is that at which one vibration with all the Born charges' strength would give the ions' part of the permittivity. The shifts are means along axis 3, for a field or a strain along it, and linearity is tested only there. Coordinations are Hoppe's effective ones.", "known_errors": ["Mean errors of r²SCAN+rVV10 against measurements at room temperature, with marks that were set beforehand: undoped wurtzites' stiffness, 5% on 15 values (mark 10%); undoped wurtzites' piezoelectric constants, 17% on 6 values (mark 20%); undoped wurtzites' static permittivity, 8% on 5 values (mark 15%); d33 in wurtzite alloys other than AlScN, 57% on 4 values (mark 30%), which misses; their gain in d33, 37% on 6 changes with doping (mark 50%); wurtzites' optical permittivity, 12% on 11 values (mark 10%) and 37% on 5 changes with doping (mark 50%), which misses.", "For GaN alone, the sizes were off by these amounts: static permittivity +0 to +1% (2 values); stiffness −2 to +5% (5 values); optical permittivity +1% (1 value).", "Most alloys' measured values are films' or resonators', and laboratories differ by up to about half, so that error may not all be the method's. Strained films, GaN's piezoelectric constants and hosts other than AlN, GaN and ZnO weren't checked against measurements.", "Against denser k-meshes, in three alloys, the semilocal permittivities, stiffnesses and e33 moved by 0.2% at most, and the shears' e by under 2%.", "In 8 polar cells VASP, along our DFT code's patterns of shifts, differed on average by 12.6% in the ions' part of ε33, 1.2% in e33 and 0.3% in C33.", "In 12 nitride alloys, the standard deviation between two or three quasi-random arrangements was 0 to 8% in e33, 1 to 12% in d33f and 0 to 5% in ε33."], "phases": {"wurtzite": {"static_permittivity_33": {"r²SCAN+rVV10": 12.95, "r²SCAN": 13.02, "PBEsol": 13.89, "LDA": 13.38}, "static_permittivity_11": {"r²SCAN+rVV10": 10.75, "r²SCAN": 10.84, "PBEsol": 11.4, "LDA": 10.99}, "optical_permittivity_33": {"r²SCAN+rVV10": 5.81, "r²SCAN": 5.8, "PBEsol": 6.39, "LDA": 6.2}, "optical_permittivity_11": {"r²SCAN+rVV10": 5.74, "r²SCAN": 5.72, "PBEsol": 6.26, "LDA": 6.09}, "e33_C_per_m2": {"r²SCAN+rVV10": 1.59, "r²SCAN": 1.51, "PBEsol": 1.58, "LDA": 1.65}, "e31_C_per_m2": {"r²SCAN+rVV10": -0.32, "r²SCAN": -0.28, "PBEsol": -0.31, "LDA": -0.36}, "e15_C_per_m2": {"r²SCAN+rVV10": -0.2, "r²SCAN": -0.17, "PBEsol": -0.19, "LDA": -0.22}, "d33f_pm_per_V": {"r²SCAN+rVV10": 5.57, "r²SCAN": 5.35, "PBEsol": 5.88, "LDA": 5.76}, "e31f_C_per_m2": {"r²SCAN+rVV10": -0.87, "r²SCAN": -0.79, "PBEsol": -0.86, "LDA": -0.94}, "thickness_coupling_kt2_percent": {"r²SCAN+rVV10": 7.2, "r²SCAN": 6.6, "PBEsol": 7.0, "LDA": 7.4}, "C33_GPa": {"r²SCAN+rVV10": 285, "r²SCAN": 283, "PBEsol": 268, "LDA": 286}, "C11_GPa": {"r²SCAN+rVV10": 292, "r²SCAN": 289, "PBEsol": 276, "LDA": 294}, "C12_GPa": {"r²SCAN+rVV10": 111, "r²SCAN": 106, "PBEsol": 104, "LDA": 113}, "C13_GPa": {"r²SCAN+rVV10": 98, "r²SCAN": 95, "PBEsol": 93, "LDA": 101}, "C44_GPa": {"r²SCAN+rVV10": 90, "r²SCAN": 90, "PBEsol": 84, "LDA": 88}, "sound_speed_along_c_km_per_s": {"r²SCAN+rVV10": 7.38, "r²SCAN": 7.36, "PBEsol": 7.17, "LDA": 7.32}, "gap_eV": {"r²SCAN+rVV10": 2.07, "r²SCAN": 2.07, "PBEsol": 1.62, "LDA": 1.81, "HSE06": 2.9}, "lattice_constants_A": {"r²SCAN+rVV10": [3.297, 5.123], "r²SCAN": [3.304, 5.137], "PBEsol": [3.301, 5.131], "LDA": [3.271, 5.085]}, "what_explains_them_in_r²SCAN+rVV10": {"c_over_a": 1.554, "mean_u": 0.387, "least_and_most_buckling_of_a_column_A": [0.39, 0.63], "volume_per_cation_site_A3": 24.11, "density_g_per_cm3": 5.629, "by_element": {"Ga": {"coordination": 4.0, "bond_A": 1.968, "bader_charge_e": 1.65, "born_charge_11_33_e": [2.69, 2.81], "shift_against_N_pm_per_MV_per_cm": 0.29, "shift_against_N_pm_per_percent_of_strain": 1.02}, "Mg": {"coordination": 4.0, "bond_A": 2.086, "bader_charge_e": 1.7, "born_charge_11_33_e": [1.88, 2.12], "shift_against_N_pm_per_MV_per_cm": 0.34, "shift_against_N_pm_per_percent_of_strain": 1.51}, "Zr": {"coordination": 4.0, "bond_A": 2.077, "bader_charge_e": 2.31, "born_charge_11_33_e": [3.79, 4.4], "shift_against_N_pm_per_MV_per_cm": 0.54, "shift_against_N_pm_per_percent_of_strain": 2.43}, "N": {"coordination": 3.9, "bond_A": 1.984, "bader_charge_e": -1.71, "born_charge_11_33_e": [-2.72, -2.88]}}, "mean_stress_in_the_plane_GPa": 7.2, "effective_polar_frequency_11_33_per_cm": [514, 457], "ions'_part_of_the_permittivity_33": {"linear": 7.13, "between fields of ±1 MV/cm": 7.14}, "with_the_ions_clamped": {"e33_C_per_m2": -0.76, "C33_GPa": 391}, "ions'_part_of_e33_C_per_m2": {"linear": 2.34, "between strains of ±0.5%": 2.34}}}}, "changes": {"from": "GaN with Mg on 8.33% of the cation sites and Zr on 8.33% of the cation sites, as a (0001) film at 0% biaxial strain", "the wurtzite phase's static permittivity along c": {"r²SCAN+rVV10": 0.64, "r²SCAN": 0.62, "PBEsol": 0.74, "LDA": 0.7, "methods_agree_on_the_sign": "yes"}, "the wurtzite phase's e33, in C/m²": {"r²SCAN+rVV10": 0.34, "r²SCAN": 0.33, "PBEsol": 0.34, "LDA": 0.34, "methods_agree_on_the_sign": "yes"}, "the wurtzite phase's d33 with its plane clamped, in pm/V": {"r²SCAN+rVV10": 1.68, "r²SCAN": 1.64, "PBEsol": 1.79, "LDA": 1.7, "methods_agree_on_the_sign": "yes"}, "the wurtzite phase's thickness coupling kt², in %": {"r²SCAN+rVV10": 2.9, "r²SCAN": 2.8, "PBEsol": 2.8, "LDA": 2.9, "methods_agree_on_the_sign": "yes"}, "the wurtzite phase's C33, in GPa": {"r²SCAN+rVV10": -37, "r²SCAN": -36, "PBEsol": -35, "LDA": -38, "methods_agree_on_the_sign": "yes"}}, "r²SCAN+rVV10_structure_of_the_wurtzite_phase": {"cell_A": [[9.89, 0.0, 0.0], [0.0, 11.421, 0.0], [0.0, 0.0, 10.247]], "fractional_positions": {"Ga": "0.9995 0.9992 0.9987; 0.1664 0.2466 0.9984; 0.0020 0.1618 0.2518; 0.1641 0.4080 0.2503; 0.9991 0.9985 0.5027; 0.1647 0.2446 0.5032; 0.9996 0.1661 0.7503; 0.1655 0.4130 0.7504; 0.0055 0.5026 0.9954; 0.1603 0.7556 0.9951; 0.0017 0.6721 0.2549; 0.1625 0.9242 0.2536; 0.9965 0.5002 0.5063; 0.1612 0.7581 0.5055; 0.0008 0.6689 0.7485; 0.1666 0.9197 0.7500; 0.3330 0.9996 0.9994; 0.5014 0.2492 0.9988; 0.3322 0.1675 0.2516; 0.5004 0.4034 0.2520; 0.5015 0.2422 0.5045; 0.3350 0.1619 0.7506; 0.3336 0.4928 0.9998; 0.4994 0.7560 0.9910; 0.5023 0.9288 0.2550; 0.5028 0.7584 0.5078; 0.4975 0.9189 0.7506; 0.8321 0.2450 0.9947; 0.6656 0.1591 0.2522; 0.6687 0.9979 0.5040; 0.8332 0.2453 0.5049; 0.6649 0.1659 0.7514; 0.8346 0.4172 0.7539; 0.6613 0.4983 0.9910; 0.8394 0.7537 0.9949; 0.8347 0.9241 0.2524; 0.6720 0.4988 0.5100; 0.8364 0.7530 0.5056; 0.6695 0.6694 0.7505; 0.8357 0.9179 0.7522", "Mg": "0.3324 0.0018 0.4988; 0.5004 0.4119 0.7491; 0.3312 0.6685 0.7570; 0.6670 0.0002 0.9953", "Zr": "0.3276 0.6708 0.2264; 0.3316 0.4984 0.4943; 0.8370 0.4122 0.2406; 0.6691 0.6725 0.2446", "N": "0.9993 0.0022 0.1906; 0.1631 0.2473 0.1901; 0.9982 0.1649 0.4425; 0.1524 0.4112 0.4406; 0.9990 0.0025 0.6925; 0.1655 0.2478 0.6937; 0.9998 0.1660 0.9414; 0.1666 0.4142 0.9433; 0.0111 0.5070 0.1895; 0.1532 0.7609 0.1894; 0.9989 0.6648 0.4441; 0.1565 0.9156 0.4399; 0.0000 0.4996 0.6959; 0.1588 0.7555 0.6932; 0.0011 0.6657 0.9405; 0.1655 0.9188 0.9432; 0.3315 0.0021 0.1942; 0.5021 0.2437 0.1921; 0.3320 0.1781 0.4386; 0.5137 0.4117 0.4437; 0.3311 0.9989 0.6983; 0.4996 0.2390 0.6907; 0.3331 0.1670 0.9442; 0.4975 0.4160 0.9505; 0.3330 0.4867 0.2035; 0.5015 0.7646 0.1883; 0.3328 0.6772 0.4354; 0.5092 0.9154 0.4421; 0.3234 0.4965 0.6881; 0.5078 0.7527 0.6950; 0.3302 0.6640 0.9716; 0.4912 0.9149 0.9399; 0.6690 0.9993 0.1968; 0.8342 0.2389 0.1900; 0.6696 0.1646 0.4433; 0.8342 0.4152 0.4430; 0.6696 0.9996 0.6953; 0.8340 0.2517 0.6944; 0.6665 0.1752 0.9395; 0.8357 0.4179 0.9514; 0.6578 0.4962 0.1891; 0.8438 0.7564 0.1899; 0.6691 0.6654 0.4456; 0.8345 0.9156 0.4436; 0.6763 0.5045 0.6969; 0.8351 0.7512 0.6942; 0.6681 0.6678 0.9489; 0.8426 0.9131 0.9400"}}, "run_times": ["one phase's search with PET-MAD, and its r²SCAN+rVV10 relaxations in our DFT code, 2 runs (96 atoms): 169 to 223 s each on 8 vCPUs (AMD EPYC).", "one phase's r²SCAN+rVV10 relaxations in our DFT code as a clamped film, with starts and steps from PET-MAD (96 atoms): 274 s on 8 vCPUs (Intel Xeon).", "r²SCAN+rVV10 relaxations and responses to fields and strains, for 1 phase, in our DFT code (96 atoms): 3,853 s on 16 vCPUs (AMD EPYC).", "the phases relaxed again in r²SCAN, in our DFT code, with steps from PET-MAD (96 atoms): 108 s on 8 vCPUs (Intel Xeon).", "r²SCAN relaxations and responses to fields and strains, for 1 phase, in our DFT code (96 atoms): 3,015 s on 16 vCPUs (AMD EPYC).", "the phases relaxed again in PBEsol, in our DFT code, with steps from PET-MAD (96 atoms): 76 s on 8 vCPUs (Intel Xeon).", "PBEsol relaxations and responses to fields and strains, for 1 phase, in our DFT code (96 atoms): 2,529 s on 16 vCPUs (AMD EPYC).", "the phases relaxed again in LDA, in our DFT code, with steps from PET-MAD (96 atoms): 92 s on 8 vCPUs (Intel Xeon).", "LDA relaxations and responses to fields and strains, for 1 phase, in our DFT code (96 atoms): 6,342 s on 16 vCPUs (Intel Xeon).", "HSE06 single points in our DFT code, with a search for lower electronic states (96 atoms): 12 s on one H100."]}